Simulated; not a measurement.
{"formula": "Ni5Pd4", "space_group": "I4/mmm", "property": "Bader charges", "method": {"name": "r²SCAN, with Bader's analysis of the density", "program": "our DFT code", "known_error": "In our tests on over 100 crystals, our DFT code's and VASP's mean charges of an element differed by 0.01 e in the median, and by about 0.3 e at most, in perchlorates, where our DFT code's match a calculation with all the electrons."}, "notes": ["A Bader charge is not an oxidation state: in a salt it's usually smaller, and in an alloy it also counts how the atoms share the space.", "Our own script averages the atoms' charges, and gives any maximum of the density on a bond between two like atoms of a non-metal or metalloid to those atoms.", "Electrons between the atoms, as in an electride, count as an atom's unless the density has a maximum there.", "The remaining notes are on the crystal's structure and ground state.", "r²SCAN can give a metal moments that are too large, or that the real one lacks, and can choose the wrong order."], "values": {"mean_charges_e": {"Ni": 0.21, "Pd": -0.26}, "mean_basin_volumes_Å3": {"Ni": 10.8, "Pd": 15.0}}, "structure": {"cell": {"a": 7.818, "c": 3.725}, "sites": [["Ni", "2a", 0, 0, 0], ["Ni", "8h", 0.3399, 0.3399, 0], ["Pd", "8i", 0.3204, 0, 0]], "relaxed_in": "r²SCAN", "starting_structure": "a calculated one from the Alexandria database"}, "ground_state": {"method": "r²SCAN", "program": "our DFT code", "energy_above_hull_meV_per_atom": 31, "magnetic_order": "ferromagnetic"}, "run_times": {"this_property": ["Our DFT code, r²SCAN single point with Bader charges (9 atoms, 1,029 k-points, spin-polarised): 20 s on 16 vCPUs (AMD EPYC)."]}}